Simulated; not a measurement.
{"formula": "Nb2Se9", "space_group": "P-1", "property": "point defect", "of": {"defect": "F on Se's site", "site": ["Se", "2i", 0.2303, 0.4265, 0.0884]}, "method": {"name": "DD-RSH-CAM supercell at one k-point, with the atoms held where r²SCAN+rVV10 left them after a search in PBEsol, and corrected for its size", "program": "VASP 6.6.1, with our DFT code for the band gap and the permittivities, and pydefect 0.10.1 for the correction", "known_error": "Seventeen donors' levels were 0.19 eV from measured ones on average, but the six deeper than 0.1 eV were 0.4 off and the worst 1.7."}, "notes": ["VASP then ran DD-RSH-CAM on three of the defect's structures and on the perfect cell, with the atoms held. Those are the states that were stable in r²SCAN or might become so, and the hybrid hasn't tested any other charge. The valence-band top is the perfect cell's highest level, moved by r²SCAN's step from its k-point to the true top, and the gap of 1.6 eV is DD-RSH-CAM's by our DFT code. DD-RSH-CAM's share of exact exchange falls from 100% at short range to 12% at long range, which is the inverse of the crystal's electronic permittivity, and is half way between at 0.4 Å. Where a band edge is made of d levels whose shell isn't full, DD-RSH-CAM's gap can be far too wide: by 1 to 3 eV in the monoxides from MnO to NiO (Liu et al., 2020, J. Phys.: Condens. Matter 32, 015502). In our tests it is 0.7 eV too wide in TiO₂, whose shell is empty, and in LiCoO₂, whose cobalt has no moment, it is 6.5 eV where HSE06 gives 4.2.", "Only the nearest neighbours are listed, so longer bonds may be left out."], "caution": "Some of these results are doubtful; see the notes after them.", "structure": {"cell": {"a": 8.213, "b": 8.351, "c": 8.464, "alpha": 98.83, "beta": 94.66, "gamma": 91.96}, "sites": [["Nb", "2i", 0.0838, 0.1375, 0.1023], ["Nb", "2i", 0.4109, 0.4022, 0.3626], ["Se", "2i", 0.0515, 0.5936, 0.7793], ["Se", "2i", 0.0759, 0.8405, 0.1747], ["Se", "2i", 0.1089, 0.2878, 0.4146], ["Se", "2i", 0.1666, 0.0258, 0.8104], ["Se", "2i", 0.2303, 0.4265, 0.0884], ["Se", "2i", 0.311, 0.6824, 0.5046], ["Se", "2i", 0.4046, 0.0954, 0.1913], ["Se", "2i", 0.4646, 0.3039, 0.6445], ["Se", "2i", 0.4734, 0.6889, 0.917]], "relaxed_in": "r²SCAN+rVV10", "starting_structure": "a calculated one from the Materials Project"}, "values": {"host_band_gap_eV": 1.64, "stable_charges": [0, -1], "transition_levels": [{"charges": "0/-1", "above_valence_band_eV": 0.71, "below_conduction_band_eV": 0.93}]}, "ground_state": {"method": "r²SCAN+rVV10", "program": "our DFT code", "energy_above_hull_meV_per_atom": 0, "magnetic_order": "none"}, "notes_on_the_results": {"notes": ["Charges from +1 to −1 were calculated, in a supercell of 66 atoms whose images lie 11.9 Å apart. There, at one mean-value k-point, away from Γ, VASP relaxed ten defect structures with PBEsol, and then, with r²SCAN+rVV10, the best at each charge that the defect held. A relaxation stops, often at its first step in the second functional, once it is predicted to gain under 4 meV more in the first or 8 meV in the second, and that gain is counted. One that runs out of steps may have up to 50 meV left. The size correction (after Kumagai and Oba) uses a static permittivity of 7 to 22 by axis. Of three sites it is on the one that is lowest at a charge of +1, by 0.50 and 0.68 eV in PBEsol. Its other charges were started only there, and on another site its levels may differ. Of the nine sites that Se has, only three were calculated.", "As the Fermi level rises through the gap, the defect's charge goes from 0 to −1. (0/−1) lies 0.71 eV above the valence-band top and 0.93 eV below the conduction-band bottom. No positive state was found to be stable in the gap (though the crossing (+1/0) lies only 0.03 eV inside the valence band).", "Counting from the valence-band top, the study from r²SCAN+rVV10's energies, in HSE06's gap of 1.5 eV, has (0/−1) at 0.60 eV. That puts (0/−1) 0.88 eV below HSE06's conduction-band bottom.", "At a charge of 0, with one unpaired electron and 84% of the atoms' spin on two Nb, it has 2 Nb at 2.18 to 2.23 Å and 1 Se at 2.86 Å, where Se had 2 Se at 2.66 Å and 2 Nb at 2.69 Å (of which 1 Se is now 2.91 Å away), and lies 0.6 Å off the site. At a charge of −1, it has 2 Nb at 2.22 Å and 1 Se at 2.85 Å, where Se had 2 Se at 2.66 Å and 2 Nb at 2.69 Å (of which 1 Se is now 2.90 Å away), and lies 0.6 Å off the site.", "At a charge of +1, DD-RSH-CAM leaves a force of 0.8 eV/Å, net of any in the perfect cell, on an atom of a localised state that misses being stable by 0.03 eV, so that state might gain up to some tenths of an eV by relaxing.", "The remaining notes are on the crystal's structure and ground state.", "At its size, the gap in r²SCAN+rVV10 is typically 20 to 40% too narrow, by our tests, and can be under half the real one."]}, "run_times": {"this_property": ["Our DFT code, r²SCAN DFPT permittivity and Born charges with their ground state (22 atoms, 48 k-points, further k-points of its own for the field's response): 2.5 min on 16 vCPUs (AMD EPYC).", "Our DFT code, RPA@r²SCAN dielectric matrix at one q-point with its ground state (22 atoms, 1 k-point, 2,382 empty bands, 100 eV screening cutoff): 64 s on 16 vCPUs (AMD EPYC).", "Our DFT code, DD-RSH-CAM single point (22 atoms, 24 k-points): 6.0 min on 32 vCPUs (AMD EPYC).", "Our DFT code, DD-RSH-CAM's screened stand-in single point with band energies (22 atoms, 24 k-points, bands at 3 k-points): 6.8 min on 32 vCPUs (AMD EPYC).", "Our DFT code, r²SCAN single point, 2 runs (22 atoms): 9 s (3×3×3 k-mesh) and 18 s (80 k-points) on 16 vCPUs (AMD EPYC).", "Our DFT code, r²SCAN single point with band energies, 4 runs (22 atoms): from 10 s (36 k-points, bands at 4 k-points) to 52 s (48 k-points, bands at 151 k-points) on 16 vCPUs (AMD EPYC), summing to 1.9 min.", "Our DFT code, HSE06 single point with band energies (22 atoms, 24 k-points, bands at 3 k-points): 6.0 min on 32 vCPUs (AMD EPYC).", "Our DFT code, r²SCAN DFPT Γ-point phonons, permittivity and Born charges with their ground state (22 atoms, 48 k-points, further k-points of its own for the field's response): 6.9 min on 16 vCPUs (AMD EPYC).", "pydefect, finite-size charge corrections, 12 runs: 2 to 3 s each on 4 vCPUs (AMD EPYC), summing to 26 s.", "Its runs, timed or not, include those on the perfect crystal, and the semilocal search for the defect's structures."]}}